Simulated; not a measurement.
{"formula": "K2OsBr6", "space_group": "I4/mmm", "property": "magnetic ordering temperature, exchange couplings and magnons", "method": {"name": "r²SCAN+rVV10 fit to collinear orders' energies, with a classical Monte Carlo", "program": "The DFT code and UppASD 6.0.2", "known_error": "On insulators in our tests, it came within a quarter of the measured ordering temperature for 8 of 17, and was mostly too high."}, "notes": ["These values belong to the calculated collinear order, which may well not be the real one, and another order would have others.", "The couplings are from the energies of collinear orders, with the relaxed crystal held. 9 runs were made, in cells of up to 36 atoms. The k-meshes have 16 to 36 points.", "The magnons are from linear spin-wave theory without anisotropy.", "The Curie–Weiss temperature is much rougher than an ordering temperature, and can have the wrong sign where couplings compete.", "A coupling's neighbours are the number of such pairs that an atom of its first site has, on average.", "With the same couplings, quantum spins S would have mean-field and Curie–Weiss temperatures (S + 1)/S times as large as these classical ones.", "The values leave out spin–orbit coupling.", "The remaining notes are on the crystal's structure and ground state.", "The ground state's two gaps alone don't show whether spin–orbit coupling has inverted the bands.", "Without a U, the gap in r²SCAN+rVV10 of a compound with moments on an open d shell can be several times too narrow.", "With spin–orbit coupling a gap in r²SCAN+rVV10 is usually too narrow, unless the bands are inverted, so it needn't be nearer the real one than the gap without.", "The magnetic orders were compared without spin–orbit coupling, which is strong on Os, and can change which is lowest.", "r²SCAN+rVV10 can choose the wrong magnetic order, or give one to a crystal that really has none."], "caution": "Some of these results are doubtful; see the notes after them.", "structure": {"cell": {"a": 7.466, "c": 9.604}, "sites": [["K", "4d", 0, 0.5, 0.25], ["Os", "2a", 0, 0, 0], ["Br", "4e", 0, 0, 0.2553], ["Br", "8h", 0.2373, 0.2373, 0]], "relaxed_in": "r²SCAN+rVV10", "starting_structure": "a measured one from the Crystallography Open Database"}, "values": {"neel_temperature_K": 108, "mean_field_temperature_K": 141, "curie_weiss_temperature_K": -141, "model_keeps_the_order": true, "magnon_bandwidth_meV": 36, "fastest_magnon_speed_km_per_s": 27, "slowest_magnon_speed_km_per_s": 21, "mean_spins_with_what_they_induce_μB": {"Os": 2.0}, "chief_couplings": [{"pair": "Os–Os", "distance_Å": 7.14, "neighbours": 8, "spins": "opposed", "J_meV": -4.55}]}, "ground_state": {"method": "r²SCAN+rVV10", "program": "dft", "energy_above_hull_meV_per_atom": 5, "magnetic_order": "antiferromagnetic", "kind_of_order_is_decided_in_this_method": false}, "notes_on_the_results": {"notes": ["They are fitted to E = −Σ J e·e over pairs of unit vectors, so a positive J favours parallel spins. There are 2 couplings, out to 7.5 Å, which take in those of longer bonds. Of the couplings, 1 is too small to tell from none, and taken as none. The fit misses the energies by 0.73 meV per spin, where those energies span 37 meV per spin. So large a misfit could hide weak couplings that matter, so the results are rough.", "All of one atom's couplings add up to: Os +36.4 meV. In such a sum each counts as positive where it favours this order. In the model, parallel spins lie 36 meV per spin above this order, with the structure held.", "In the model this order is stable against every small turn, so no spiral, canting or other order lies lower.", "The remaining notes are on the crystal's structure and ground state.", "The crystal's relaxation began in space group Fm-3m with 9 atoms in the primitive cell, and didn't keep that symmetry.", "The crystal lies 5 meV per atom above another structure of this formula, one from our own calculations in space group P2_1/c.", "The magnetic order is undecided, since the states that were compared may fill their orbitals differently.", "Against the structure on which the magnetic orders were first compared, the lowest one's relaxation strains the crystal by up to 6.0% and shifts atoms by up to 0.12 Å.", "By the formula's charges, its Os has four 5d electrons, and in an octahedron spin–orbit coupling usually leaves such an ion with no moment (J = 0). So the real crystal may well have no moments on Os, and no order of them. In our tests K₂OsBr₆ and Ba₂YIrO₆ kept their moments even with the coupling, though both are really non-magnetic (Warzanowski et al., doi:10.1103/PhysRevB.108.125120, 2023; and Hammerath et al., arXiv:1707.06027, 2017)."]}, "run_times": {"this_property": ["r²SCAN+rVV10 single point, 2 runs (18 atoms, 36 k-points, spin-polarised): 15 to 24 s each on 4 vCPUs (AMD EPYC).", "r²SCAN+rVV10 single point, 7 runs (36 atoms, spin-polarised): from 13 s (3×3×3 k-mesh) to 41 s (16 k-points) on 16 vCPUs (AMD EPYC), summing to 2.4 min.", "UppASD, classical Heisenberg Monte Carlo temperature scan with the model's ground state and spin waves (2 spins and 8 couplings per cell, supercells of some thousands of spins): 27 s on 16 vCPUs (AMD EPYC).", "Together these used 48 vCPU-minutes."]}}